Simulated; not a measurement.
{"formula": "TaNb3Mo", "space_group": "Cm", "property": "orbital make-up of the electronic states", "method": {"name": "r²SCAN, with Löwdin's projections of the states", "program": "our DFT code", "known_error": "In our tests on 61 crystals, our DFT code and VASP agreed within 0.05 eV on a centre and 1 point on a share nine times in ten, but another choice of orbitals often changes a share by 10 to 60% of itself, and typically moves a centre by 0.1 eV, or by 0.3 for an early metal's d and 0.7 for a metal's p."}, "notes": ["Our DFT code projects the states on free atoms' orbitals, made orthogonal by Löwdin's method, and our own script averages over energy, so counts and shares are approximate.", "A shell's centre is the mean energy of the middle 80% of its filled states, over all its element's atoms, and its marks are the means around their 10% and 90% points. Its count includes its share of the bonds, so a formally empty shell has one too.", "Energies are from the Fermi level, and states are counted down to −17 eV. A shell may have gaps between its marks, so its centre is a mean and needn't be a level. Weight in a distant band can pull a mark far out, and the centre too.", "Densities of states are of both spins, and are converged to about 5%, except beside narrow peaks and in dips. Those at the Fermi level are averaged over about 0.1 eV, so beside a steep edge they take in its tail.", "The rest of the states lies in shells that aren't named, such as most elements' outer s, or in no orbital, as between the atoms. Most metals' empty p shells aren't projected on, so their neighbours' counts and shares take in part of that weight.", "These states are calculated without spin–orbit coupling, which would split Ta 5d."], "caution": "The crystal's structure or ground state is in some doubt; see the notes after the results.", "values": {"filled_shells": {"Ta 5d": {"electrons_per_atom": 3.9, "centre_eV": -1.88, "lower_mark_eV": -3.6, "upper_mark_eV": -0.3}, "Nb 4d": {"electrons_per_atom": 4.2, "centre_eV": -1.74, "lower_mark_eV": -3.5, "upper_mark_eV": -0.3}, "Mo 4d": {"electrons_per_atom": 5.2, "centre_eV": -1.98, "lower_mark_eV": -3.6, "upper_mark_eV": -0.5}}, "states_at_the_fermi_level_per_eV_per_atom": 1.07, "mean_states_per_eV_per_atom_in_ranges_from_the_fermi_level": {"−1.5 to 0 eV": 1.33, "−0.3 to 0 eV": 1.31, "0 to 0.3 eV": 0.88, "0 to 1.5 eV": 0.56}, "shares_at_the_fermi_level_percent": {"Nb 4d": 55, "Ta 5d": 18, "Mo 4d": 12, "the rest": 15}, "states_at_the_fermi_level_per_eV_per_atom_of_its_element": {"Ta 5d": 0.99, "Nb 4d": 0.98, "Mo 4d": 0.64}}, "structure": {"cell": {"a": 13.507, "b": 4.525, "c": 2.892, "beta": 98.71}, "sites": [["Ta", "2a", 0, 0, 0], ["Nb", "2a", 0.1942, 0, 0.7659], ["Nb", "2a", 0.3984, 0, 0.57], ["Nb", "2a", 0.7963, 0, 0.192], ["Mo", "2a", 0.597, 0, 0.3878]], "relaxed_in": "r²SCAN", "starting_structure": "a calculated one from the Alexandria database"}, "ground_state": {"method": "r²SCAN", "program": "our DFT code", "energy_above_hull_meV_per_atom": 38, "magnetic_order": "none"}, "notes_on_the_results": {"notes": ["Within 1.5 eV of the Fermi level the density of states, per eV and atom and averaged over about 0.1 eV, is highest (1.64) at −0.45 eV. It stays above half of that from −2.08 to +0.23 eV, which reaches beyond those 1.5 eV. Within 1.5 eV of the Fermi level it is lowest (0.44) at +1.00 eV.", "The remaining notes are on the crystal's structure and ground state.", "Another structure of this formula, one from Alexandria in space group P-1, lies 21 meV per atom below the crystal."]}, "run_times": {"this_property": ["Our DFT code, r²SCAN single point with density of states (5 atoms, 768 k-points, 5,175-point k-mesh for the density of states): 67 s on 16 vCPUs (Intel Xeon)."]}}